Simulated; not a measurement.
{"material": "Dy on BAs(001)", "family": "semiconductors under one contact", "design": {"semiconductor": "BAs", "face": "(001)", "contact": "Dy"}, "name": "Dy on BAs(001)", "semiconductor": "BAs", "semiconductor_face": "(001)", "contact": "Dy", "contact_structure": "hcp", "contact_space_group": "P6_3/mmc", "spin": "none, so any magnetic order is left out", "terminating_element": null, "segregated_element": null, "method": "Periodic cells of alternating semiconductor and contact, each with two interfaces and its own orientation of the contact, which takes the strain. The learned potential PET-MAD chose each cell's endings and arrangement. Our DFT code then relaxed all but the semiconductor's middle in r²SCAN (PAW, 480 eV). A barrier joins r²SCAN's Fermi level to the bulk's HSE06 band edges through the electrostatic potential in that middle, with spin–orbit coupling in the valence edge. It and the interface energy are means of the cell's two interfaces. The interface energy is against the bulk semiconductor and the strained contact, whose strain energy is the learned potential's, at the chemical potentials given, which are in the middle of any range that is left free, and against the pure element for any added atoms. That with no reservoir has each cell at the potentials that favour it least, of those that the two crystals allow. A relaxation has settled once its forces are under 0.12 eV/Å and the next step promises under 0.03 eV, or once they are under 0.35 eV/Å and two steps have gained under 0.03 eV.", "check_against_measurements": {"summary": "The calculated electron barriers were compared with 84 published values, for cleanly laid metals and a few silicides on 16 semiconductors, and their difference between two semiconductors under one contact was 0.42 eV off (root mean square), or 0.38 eV without two partly finished cases. Diamond, SiC, GaN and ZnO were then set aside, as their barriers had been 0.6 to 1.2 eV off in separate checks of changing the contact, and on the other eleven it was 0.30 eV off, against 0.58 eV for predicting none, with barriers that were 0.16 eV too low on average, and nearly 0.4 eV on ZnS, ZnTe and CdTe. The difference between two contacts on one III–V crystal was worse than predicting none, and so was that between two nitrides or other such compounds on Si or Ge. On Ge, counting a later comparison, six of the seven contacts that were calculated under 0.35 eV measure 0.49 to 0.60. The ordered alloys, InAs, GaSb, AlSb, AlP, BP, BAs, BeTe, CdSe, the polar faces of CdS, compound contacts on any of these but Si and Ge, hole barriers, interface energies and the effect of changing the face are unchecked.", "properties": {"electron barrier": {"bar": "missed, with an error in a change of 0.42 eV, against a bar of 0.40 and 1.50 for predicting no change, once two partly finished cases are counted", "least_change_taken_as_resolved": "0.45 eV"}}, "failed": {"a barrier's change between two contacts on one III–V crystal": "an error in a change of 0.22 eV, against a bar of 0.40 and 0.17 for predicting no change", "a barrier's change between two nitrides or other such compounds on Si or Ge": "an error in a change of 0.36 eV, against a bar of 0.40 and 0.26 for predicting no change"}}, "known_limit": "Where our DFT code holds a lanthanide's 4f shell in the core, it uses pslibrary's PAW files with an added f projector. That projector was set by agreement with VASP, so a repeat in VASP isn't wholly independent.", "notes": ["arsenic's chemical potential is against its layers as r²SCAN relaxed them, which lie much further apart than in grey arsenic", "the 4f electrons of Dy are held in the core, as for a trivalent atom", "every interface is clean and at 0 K; the search lets the outer 3 to 4 Å of each crystal mix, which for a reactive metal can take up most or all of the contact, as that may be only 11 Å thick", "the search is short and can miss the lowest arrangement, and the barriers have no image lowering or band bending", "the k-mesh is shifted to leave out the zone's centre, so states at a band's very edge aren't sampled; a negative barrier means that the Fermi level lies in the band, and its size is rough", "VASP supplied the band edges' small steps from the k-mesh to the true extrema, and the spin–orbit shift", "the learned potential was given Y in place of Dy"], "caution": "Some of these results are doubtful; see the notes after them.", "electron_barrier_eV": 0.91, "hole_barrier_eV": 0.86, "hse06_band_gap_eV": 1.76, "interface_energy_J_per_m2": -1.88, "interface_energy_with_no_reservoir_J_per_m2": -1.76, "values_are": "means over the cells", "cells_without_a_result": 0, "barrier_standard_error_eV": 0.14, "barrier_standard_error_is": "from the 0.14 eV by which such a contact's cells usually scatter", "chemical_potentials_against_the_elements_eV": {"B": -0.1, "As": -0.1, "Dy": 0.0}, "cells": [{"contact_face": "(10-11)", "contact_strains_percent": [2.1, -3.7], "area_angstrom2": 68.7, "formula": "As64B54Dy28", "electron_barrier_eV": 0.91, "hole_barrier_eV": 0.86, "interface_energy_J_per_m2": -1.88, "rough_electron_barriers_at_the_semiconductors_upper_and_lower_faces_from_the_field_in_its_middle_eV": [1.01, 0.8], "k_mesh": [4, 4, 1], "largest_force_eV_per_angstrom": 0.154, "relaxation_settled": true, "thickest_mixed_layer_angstrom": 4.1, "contact_atoms": 28, "contact_atoms_over_3.6_angstrom_from_the_semiconductors": 1, "structure_from_the_learned_potential": {"lattice_angstrom": [[-6.769, 0.0, 0.0], [-3.384, -10.154, 0.0], [2.043, -2.514, 37.118]], "species": ["Dy", "Dy", "As", "Dy", "As", "Dy", "Dy", "Dy", "Dy", "Dy", "Dy", "Dy", "Dy", "As", "As", "As", "As", "As", "As", "B", "B", "B", "B", "B", "B", "As", "As", "As", "As", "As", "As", "B", "B", "B", "B", "B", "B", "As", "As", "As", "As", "As", "As", "B", "B", "B", "B", "B", "B", "As", "As", "As", "As", "As", "As", "B", "B", "B", "B", "B", "B", "As", "As", "As", "As", "As", "As", "B", "B", "B", "B", "B", "B", "As", "As", "As", "As", "As", "As", "B", "B", "B", "B", "B", "B", "As", "As", "As", "As", "As", "As", "B", "B", "B", "B", "B", "B", "As", "As", "As", "As", "As", "As", "B", "B", "B", "B", "B", "B", "As", "As", "As", "As", "As", "As", "B", "B", "B", "B", "B", "B", "As", "As", "As", "As", "As", "As", "Dy", "Dy", "Dy", "Dy", "Dy", "As", "Dy", "Dy", "As", "Dy", "Dy", "Dy", "Dy", "Dy", "Dy", "Dy", "Dy", "Dy", "Dy"], "cartesian_positions_angstrom": [[-9.272, -7.171, -17.944], [-4.96, -3.849, -15.877], [-7.234, -8.903, -16.674], [-6.137, -0.568, -16.262], [-3.622, -6.419, -15.354], [-8.308, -4.43, -15.697], [-2.712, -1.24, -15.731], [-5.123, -8.53, -14.169], [-8.467, -8.264, -14.09], [-3.369, -5.274, -12.726], [-3.422, -1.447, -12.604], [-6.732, -5.384, -12.736], [-6.813, -1.488, -13.098], [-1.637, -3.368, -11.426], [-5.122, -3.374, -11.431], [-5.052, -7.139, -11.369], [-8.465, -7.093, -11.337], [-5.03, -9.849, -11.356], [-8.528, -9.824, -11.373], [-6.766, -3.381, -10.153], [-6.754, -6.824, -10.168], [-3.376, -3.385, -10.224], [-6.777, -10.095, -10.191], [-3.386, -10.086, -10.124], [-3.381, -6.827, -10.15], [-6.767, -1.669, -8.989], [-6.764, -5.098, -8.999], [-3.385, -1.673, -9.019], [-3.384, -5.087, -9.015], [-6.767, -8.464, -8.899], [-3.383, -8.45, -8.862], [-5.074, -1.681, -7.801], [-1.695, -1.676, -7.802], [-5.073, -5.084, -7.805], [-8.462, -5.088, -7.806], [-8.455, -8.458, -7.724], [-5.081, -8.453, -7.723], [-5.073, -3.383, -6.606], [-1.694, -3.382, -6.614], [-5.069, -0.01, -6.567], [-1.696, -0.006, -6.568], [-5.078, -6.748, -6.565], [-8.459, -6.755, -6.569], [-6.77, -6.75, -5.373], [-6.77, -3.38, -5.406], [-3.384, -6.757, -5.376], [-3.382, -3.385, -5.401], [-3.383, -0.003, -5.371], [-6.768, -0.007, -5.378], [-6.768, -5.063, -4.189], [-6.769, -1.696, -4.191], [-3.384, -5.07, -4.187], [-3.382, -1.696, -4.19], [-6.768, -8.454, -4.188], [-3.383, -8.46, -4.191], [-5.077, -8.461, -2.992], [-5.077, -5.077, -2.992], [-8.461, -8.461, -2.992], [-8.461, -5.077, -2.992], [-1.692, -1.692, -2.992], [-5.077, -1.692, -2.992], [-5.077, -6.769, -1.795], [-5.077, -3.384, -1.795], [-8.461, -6.769, -1.795], [-1.692, -3.384, -1.795], [-5.077, -10.154, -1.795], [-8.461, -10.154, -1.795], [-6.769, 0.0, -0.598], [-3.384, -6.769, -0.598], [-3.384, 0.0, -0.598], [-6.769, -6.769, -0.598], [-6.769, -3.384, -0.598], [-3.384, -3.384, -0.598], [-3.384, -8.461, 0.598], [-3.384, -5.077, 0.598], [-6.769, -8.461, 0.598], [-6.769, -5.077, 0.598], [-6.769, -1.692, 0.598], [-3.384, -1.692, 0.598], [-5.077, -1.692, 1.795], [-8.461, -8.461, 1.795], [-1.692, -1.692, 1.795], [-5.077, -8.461, 1.795], [-5.077, -5.077, 1.795], [-8.461, -5.077, 1.795], [-5.077, 0.0, 2.992], [-8.461, -6.769, 2.992], [-1.692, 0.0, 2.992], [-5.077, -6.769, 2.992], [-5.077, -3.384, 2.992], [-1.692, -3.384, 2.992], [-3.385, -3.373, 4.188], [-3.388, -0.003, 4.185], [-6.769, -3.387, 4.188], [-6.769, -0.001, 4.183], [-3.384, -6.773, 4.187], [-6.771, -6.777, 4.191], [-3.389, -1.679, 5.394], [-6.774, -8.477, 5.387], [-6.77, -1.687, 5.382], [-3.384, -8.473, 5.382], [-3.38, -5.07, 5.367], [-6.768, -5.082, 5.379], [-5.077, -8.47, 6.572], [-5.064, -5.055, 6.56], [-1.687, -1.699, 6.582], [-8.467, -5.098, 6.576], [-8.467, -8.474, 6.599], [-5.092, -1.673, 6.593], [-5.06, -6.758, 7.71], [-5.054, -10.161, 7.777], [-8.488, -6.791, 7.781], [-1.694, -3.41, 7.745], [-5.083, -3.358, 7.763], [-8.464, -10.146, 7.84], [-6.741, -6.754, 8.886], [-3.339, -0.023, 9.003], [-3.428, -6.8, 8.983], [-3.393, -3.413, 8.942], [-6.768, -3.382, 8.966], [-3.408, -10.132, 9.079], [-6.573, -8.402, 10.081], [-6.85, -5.1, 10.14], [-3.495, -5.111, 10.12], [-6.891, -1.722, 10.218], [-3.17, -1.788, 10.229], [-3.575, -8.39, 10.362], [-8.223, -10.117, 11.442], [-5.15, -3.374, 11.872], [-1.897, -4.811, 12.317], [-5.96, -6.875, 12.336], [-1.51, -1.476, 12.729], [-6.144, -9.372, 13.763], [-3.247, -8.259, 13.59], [-4.643, -1.004, 15.075], [-8.105, -6.351, 14.517], [-3.778, -4.753, 15.087], [-7.083, -3.84, 15.49], [-6.03, -7.577, 16.096], [-1.136, -0.295, 16.094], [-9.335, -7.68, 16.797], [-1.165, -5.399, 18.815], [-2.814, -2.638, 17.828], [-3.896, -9.045, 19.629], [-4.703, -5.48, 18.432], [-6.253, -2.109, 18.427]]}, "structure_relaxed_in_r2scan": {"lattice_angstrom": [[-6.769, 0.0, 0.0], [-3.384, -10.154, 0.0], [2.31, -2.435, 36.755]], "species": ["Dy", "Dy", "As", "Dy", "As", "Dy", "Dy", "Dy", "Dy", "Dy", "Dy", "Dy", "Dy", "As", "As", "As", "As", "As", "As", "B", "B", "B", "B", "B", "B", "As", "As", "As", "As", "As", "As", "B", "B", "B", "B", "B", "B", "As", "As", "As", "As", "As", "As", "B", "B", "B", "B", "B", "B", "As", "As", "As", "As", "As", "As", "B", "B", "B", "B", "B", "B", "As", "As", "As", "As", "As", "As", "B", "B", "B", "B", "B", "B", "As", "As", "As", "As", "As", "As", "B", "B", "B", "B", "B", "B", "As", "As", "As", "As", "As", "As", "B", "B", "B", "B", "B", "B", "As", "As", "As", "As", "As", "As", "B", "B", "B", "B", "B", "B", "As", "As", "As", "As", "As", "As", "B", "B", "B", "B", "B", "B", "As", "As", "As", "As", "As", "As", "Dy", "Dy", "Dy", "Dy", "Dy", "As", "Dy", "Dy", "As", "Dy", "Dy", "Dy", "Dy", "Dy", "Dy", "Dy", "Dy", "Dy", "Dy"], "cartesian_positions_angstrom": [[-9.212, -6.783, -17.799], [-5.065, -3.468, -15.318], [-7.298, -8.72, -16.671], [-6.302, -0.314, -16.048], [-3.557, -6.227, -15.19], [-8.434, -3.961, -15.233], [-2.819, -1.106, -16.13], [-5.136, -8.461, -14.104], [-8.424, -8.211, -14.039], [-3.391, -5.32, -12.558], [-3.416, -1.402, -12.887], [-6.733, -5.388, -12.72], [-6.821, -1.389, -13.003], [-1.66, -3.315, -11.507], [-5.106, -3.303, -11.509], [-5.076, -7.167, -11.353], [-8.456, -7.117, -11.325], [-5.07, -9.853, -11.371], [-8.47, -9.854, -11.396], [-6.766, -3.37, -10.237], [-6.761, -6.847, -10.15], [-3.382, -3.372, -10.268], [-6.776, -10.11, -10.184], [-3.377, -10.098, -10.172], [-3.388, -6.845, -10.143], [-6.764, -1.677, -9.016], [-6.764, -5.087, -9.027], [-3.382, -1.685, -9.026], [-3.388, -5.083, -9.029], [-6.77, -8.483, -8.899], [-3.382, -8.477, -8.89], [-5.072, -1.691, -7.808], [-1.69, -1.69, -7.81], [-5.077, -5.076, -7.813], [-8.46, -5.08, -7.819], [-8.459, -8.471, -7.725], [-5.078, -8.472, -7.728], [-5.076, -3.386, -6.608], [-1.691, -3.387, -6.611], [-5.073, -0.021, -6.567], [-1.692, -0.02, -6.568], [-5.076, -6.756, -6.579], [-8.46, -6.756, -6.578], [-6.768, -6.758, -5.383], [-6.769, -3.386, -5.401], [-3.384, -6.76, -5.383], [-3.383, -3.387, -5.402], [-3.383, -0.013, -5.375], [-6.768, -0.014, -5.377], [-6.769, -5.072, -4.19], [-6.769, -1.701, -4.188], [-3.384, -5.072, -4.19], [-3.384, -1.701, -4.188], [-6.769, -8.461, -4.191], [-3.384, -8.462, -4.191], [-5.077, -8.461, -2.992], [-5.077, -5.077, -2.992], [-8.461, -8.461, -2.992], [-8.461, -5.077, -2.992], [-1.692, -1.692, -2.992], [-5.077, -1.692, -2.992], [-5.077, -6.769, -1.795], [-5.077, -3.384, -1.795], [-8.461, -6.769, -1.795], [-1.692, -3.384, -1.795], [-5.077, -10.154, -1.795], [-8.461, -10.154, -1.795], [-6.769, 0.0, -0.598], [-3.384, -6.769, -0.598], [-3.384, 0.0, -0.598], [-6.769, -6.769, -0.598], [-6.769, -3.384, -0.598], [-3.384, -3.384, -0.598], [-3.384, -8.461, 0.598], [-3.384, -5.077, 0.598], [-6.769, -8.461, 0.598], [-6.769, -5.077, 0.598], [-6.769, -1.692, 0.598], [-3.384, -1.692, 0.598], [-5.077, -1.692, 1.795], [-8.461, -8.461, 1.795], [-1.692, -1.692, 1.795], [-5.077, -8.461, 1.795], [-5.077, -5.077, 1.795], [-8.461, -5.077, 1.795], [-5.077, 0.0, 2.992], [-8.461, -6.769, 2.992], [-1.692, 0.0, 2.992], [-5.077, -6.769, 2.992], [-5.077, -3.384, 2.992], [-1.692, -3.384, 2.992], [-3.384, -3.376, 4.187], [-3.384, -0.002, 4.192], [-6.769, -3.388, 4.188], [-6.768, -0.004, 4.188], [-3.383, -6.767, 4.189], [-6.769, -6.772, 4.193], [-3.387, -1.69, 5.398], [-6.769, -8.468, 5.392], [-6.77, -1.7, 5.387], [-3.381, -8.466, 5.381], [-3.381, -5.064, 5.377], [-6.765, -5.077, 5.387], [-5.067, -8.462, 6.579], [-5.063, -5.067, 6.573], [-1.686, -1.698, 6.595], [-8.464, -5.073, 6.579], [-8.466, -8.47, 6.59], [-5.088, -1.696, 6.592], [-5.051, -6.759, 7.751], [-5.057, -10.154, 7.784], [-8.476, -6.766, 7.762], [-1.689, -3.392, 7.796], [-5.076, -3.385, 7.79], [-8.478, -10.165, 7.799], [-6.756, -6.744, 8.898], [-3.366, -0.019, 8.957], [-3.379, -6.778, 9.004], [-3.391, -3.399, 9.004], [-6.761, -3.375, 9.009], [-3.406, -10.141, 9.05], [-6.737, -8.424, 10.035], [-6.899, -5.101, 10.168], [-3.345, -5.104, 10.209], [-6.827, -1.688, 10.253], [-3.202, -1.716, 10.206], [-3.433, -8.429, 10.287], [-8.234, -10.095, 11.488], [-5.093, -3.379, 11.642], [-1.73, -5.296, 12.443], [-5.303, -6.871, 11.699], [-1.657, -1.659, 12.648], [-6.221, -9.341, 13.529], [-3.229, -8.398, 13.741], [-4.77, -0.977, 14.943], [-8.526, -6.257, 15.139], [-3.88, -4.492, 15.001], [-7.128, -3.719, 15.456], [-6.029, -7.373, 15.654], [-1.461, -0.267, 15.937], [-9.369, -8.361, 16.834], [-1.496, -5.758, 18.118], [-2.781, -2.599, 17.725], [-3.658, -8.666, 19.899], [-4.936, -5.245, 18.378], [-6.063, -1.608, 18.169]]}}], "notes_on_the_results": {"notes": ["in cell 1 the two interfaces together are rich in the semiconductor's anions, as the search could choose among a face's endings and add atoms; a real contact with fewer to draw on could have another barrier", "in its cell the two crystals have mixed, so the interface isn't abrupt: the barrier there is that of the mixed layer found, and not of the contact's own crystal and face, and the interface energy includes the heat of that reaction, as far as this thin cell and short search let it go", "the search could add or remove atoms at the chemical potentials given, as if from a reservoir, and the interface energy includes what that gained; had the two crystals been their only source, with pure elements left over, the same cells would give −1.76 J/m², or less if those elements reacted in turn"]}, "run_times": ["structure search with the learned potential PET-MAD (146 atoms): 721 s on 16 vCPUs (AMD EPYC).", "r²SCAN relaxation in our DFT code (146 atoms): 494 s on 16 vCPUs (AMD EPYC).", "r²SCAN single point in our DFT code (146 atoms): 3,006 s on 16 vCPUs (Intel Xeon)."]}